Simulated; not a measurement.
{"film": "Cu", "face": "Cu(111)", "precursor": "[Cu(Me-amd)]2", "co_reactants": ["O2", "NH3"], "abbreviations": {"HMe-amd": "N,N'-dimethylacetamidine, C4H10N2", "Me-amd": "N,N'-dimethylacetamidinate, C4H9N2"}, "about": "A calculated cycle of thermal atomic layer deposition (ALD), in growth on one face of the film itself, so it says nothing of nucleation on another material. Its values are calculated, and use a measurement only where they say so. The precursor and the process may never have been tried, and volatility wasn't calculated. * marks an adsorbed species, (g) a gas and (s) a solid. Formulas show which atoms are joined, and no multiple bonds.", "caveat": "In rev-vdW-DF2's tests of this slab with Cl, CO and an adatom, a finer k-mesh than the energies' moved an energy of adsorption by up to 0.02 eV (1.4%), a wider cell (where the site was the same) by 0.03 eV (2.2%), and more held layers by 0.04 eV (3.0%), where the percentages are of those energies' mean size.", "series": ["Thermal ALD on Cu(111) with O2 and then NH3, in which the metal's precursor changes", "Thermal ALD on Cu(111) from [Cu(Me-amd)]2, in which the co-reactant changes", "Thermal ALD from [Cu(Me-amd)]2 and O2 and then NH3, in which the film or its face changes"], "conditions": "[Cu(Me-amd)]2 at 10 Pa for 2 s, then O2 at 100 Pa for 10 s, then NH3 at 100 Pa for 10 s, each followed by 5 s in vacuum. Single Cu(Me-amd) units are in equilibrium with larger molecules, which are taken to land as such units with no barrier.", "method": {"slab": "The slab was cut from the crystal at rev-vdW-DF2's lattice (a = 3.608 Å), and is 6.2 Å thick, with its lowest 50% of atoms held.", "dft": "Plane-wave PAW DFT in our DFT code. Each adsorbed fragment and each step was calculated alone on a slab about 11 to 14 Å wide. Learned potentials proposed poses and paths, and rev-vdW-DF2 gave the structures and the adsorbates' harmonic vibrations. r²SCAN+rVV10, optB88-vdW and RPBE are single points on those. optB88-vdW is close kin to rev-vdW-DF2, so their agreement shows little. RPBE has no dispersion, and can leave a molecule unbound on those structures, which acts as a false barrier to its landing, so its kinetics means little for bulky precursors.", "network": "The steps were listed by rule: the loss of each ligand, the scissions of small fragments, chosen transfers of H and of ligands, and the ways to volatile products. A step outside that list may be faster. A metal complex or silane that any of our cycles doses is taken only in the pose in which it lands, even where a step makes it on the face. Some have a form that is lower by 0.2 to about 2 eV, so such a step can be far too slow. A larger ligand breaks down only by the one or two routes that a rough search with the learned potential PET-MAD found easiest, and takes H in one order. That choice matters: for one Ru precursor, adding other cycles' carbon fragments cut the growth 7 to 600 times, and the precursor's own deposition thousands of times.", "rates": "Harmonic transition-state theory, on the adsorbates' own modes less a saddle's lowest, with those under 50 cm⁻¹ raised to that, and ideal gases with their full entropy. There's no tunnelling, and equivalent paths count once. Diffusion and a molecule's landing in its adsorbed state are assumed to have no barrier. An atom joins or leaves a solid, with no barrier, as a bare adatom. On a flat face a lone one usually lies well above the solid, so the last ligand may leave more easily at a real step or island. A metal atom can also do so with one of the face's O, as at a kink, and in a further run with one halogen. Either can give etching, which may or may not be real. Where DFT's layers of a compound film's own elements, or of Al or Zn, gather into islands, atoms also pass straight between those and the solids, which can speed etching as well as growth, though a step's values are a lone adatom's. Other atoms first have to leave theirs.", "simulation": "Our own mean-field rate equations, with 15 sites a nm² and nothing fitted to measurements, ran from the clean face for up to 100 cycles. Residues can go on building up for thousands, so even a growth that isn't marked as still changing may later fall, or stop. By-products never return, one with a metal, Si or B but no C or H leaves no faster than its vapour pressure in that functional allows (where it isn't also a reactant, and the calculated solids and 100 Pa of O2 can make it up; RPBE's is often many powers of ten above the others', and can give false etching), and the face keeps its structure. In a cycle, residues stay on top and block the face, and a solid that their chemical potentials favour is only noted. The precursor was also run by itself, on the steps that all its cycles on this face share, and once more with its metal's carbides, nitrides, oxides and phosphides free to grow and one atomic layer of the film within reach. Any carbon of its own can also become graphite, with no barrier, in a third such run, and in no other. In those three its own O, and its N except on a nitride, are crowded as its other fragments are. No other solid has a surface of its own, so the model can miss the growth of an oxide that ends a real window. The cycles ended sooner only where they repeated exactly, or were very slow to integrate. Any others are marked as still changing if their deposit varied by over 5% plus 0.005 atoms a nm² in the last 30, unless they swing. A swing's mean can depend on the time steps. Bare foreign adatoms that are under 1e-20 a site name no solid, unless the face also holds islands of them, or bare carbon chains.", "crowding": "A fragment's binding weakens as in DFT's layers of it, or of one with the same two or more atoms other than H, and steeply beyond the densest, which a small cell can make too sharp for a large ligand. Any other, and NH3, is raised by the layer's spreading pressure times its van der Waals footprint, and if it's volatile by at most its binding. Any attraction in DFT's layers is left out, unless single atoms gather into islands. A gas with a calculated vapour pressure counts as volatile above 1e-4 Pa, a sharp switch that can itself start or stop the growth. Only this cycle's own layers lend their curves, so another cycle on this face may crowd the same fragment differently. A molecule that may lie on top of the layer takes almost no room, so one that evaporates slowly can pile up past a layer. A metal complex's saddle is raised as its reactants are, and any other by the mean of its two sides. There are no hydrogen bonds between unlike species, so NH3 and H2O are hindered too much. In 5678 of our rev-vdW-DF2 calculations of a fragment or a saddle in a layer of another, made after this rule was chosen, the mean rise was 0.52 eV, and 0.80 eV by this rule, whose mean error was 0.50 eV (77% of the rises' mean size). 40% of those layers were of O, CO, Cl or F, and 75% on pure metals. A full layer can jam, since a step's products need their whole size in it, which can give a false lack of growth. Growth can be very sensitive to those sizes: making one residue 7% smaller cut one cycle's a hundredfold, and giving fragments that differ only in H their own sizes, in place of one, moved some onsets by over 200 K, in several functionals alike. The model also assumes that H crowds only H, that bare metal atoms crowd only each other, that a co-reactant's own O, N, halogen, Si, B, Al or Zn species crowd only each other (but for O beside a halide or oxide precursor), and that all the rest crowd each other. In DFT's layers those groups do crowd each other. The assumption stands in for a real layer's defects and for reactions on top of it, so the groups' amounts can add up to more than a real face holds. One further run has a single group. Where a layer was calculated in two cells, and its lone fragment binds more strongly in the wider one than in the narrower, that gain is left out, as is any smaller repulsion."}, "checks_against_measurements": ["This model missed our pass mark against published processes (70% of each outcome right, and temperatures within 50 K, better than guessing their median and 75% in order). So did an earlier version, whose cases guided its changes. It ran at its own doses, on flat faces, and is fitted to no case, but wasn't built blind to any. Growth counted, self-limited or not, at any temperature that the paper tried, unless one foreign solid stayed favoured. The figures are rev-vdW-DF2's. Its new cases are too few for a pass. Of 6 processes that grew the metal, it grew it in 3, but all of those are just old cases with one more dose. In 6 that grew an oxide or a nitride, it grew no metal, but nothing else either. For 7 precursors, its temperatures of decomposition were a mean 219 K from the published ones (42% of the absolute temperature; +162 K with its sign), or 120 K (23%; +40 K) if their carbon can become graphite, against 85 K for guessing their median. Many of the published ones are only upper bounds, and one is disputed. On the old cases, which are no test of the changes, it grew the metal in 19 of the 24 that did (RPBE in 4, and rev-vdW-DF2 in 2 if every adsorbate crowds every other), and wrongly in 3 of the 11 that didn't. It was off by 78 K (16%; +58 K) in 18 lowest reported temperatures of growth, against 47 K for guessing, and by 267 K (50%; +255 K) in 8 of decomposition, or 126 K (24%; +37 K) with graphite, against 86 K. Temperatures outside 50 to 650 °C count as those ends, and without graphite 9 of the 15 precursors didn't decompose below 650 °C. Most of the processes that grew the metal burn the ligands of Ru, Rh or Ir, and none confirms the model's growth from a chloride, or of a silicide or an aluminide.", "The model also missed our pass mark on published processes for Co, Cu, Ni, Pt, W and four nitrides, with no silicide or aluminide among them. They were listed beforehand, but the model was then changed after runs on closely related cycles, and a few weren't calculated. In rev-vdW-DF2 it grew the metal in 13 of 15 that did (7 if every adsorbate crowds every other, and 4 in RPBE), though two of those were only a Cu precursor's own decomposition. The count stayed at 13 until more of nitrogen's steps were added, which made it 14, but that came after these results had been seen, so the gain is no test. It grew the metal in just 2 of 12 more that had been set aside as poorer tests. It grew a conducting nitride in 2 of 10 that did, and only from 450 °C. Of 28 that gave an oxide, another nitride or nothing, it wrongly grew the conductor in 11 (4 with that crowding), and nothing in 14. With O₂ or O₃ as the only co-reactant, all 12 processes of Co, Cu, Ni and W really gave oxides, but it gave the metal in 7. It was off by a mean 122 K (23% of the absolute temperature; +89 K with its sign) in 11 lowest reported temperatures of growth, most of all on the nitrides, against 79 K for guessing their median. In 11 temperatures of decomposition, many only bounds and none on Cu or Ni, it was off by 264 K (51%; +264 K), or 135 K (26%; +84 K) with graphite, against 66 K. Those figures count as 650 °C the 2 that didn't grow below that, and the 7 that didn't decompose (1 with graphite).", "Against the tabulated enthalpies of 26 whole reactions of 12 precursors (halides, carbonyls and RuO₄), for each molecule of precursor, the mean absolute error was 1.57 eV (47% of the mean size) in rev-vdW-DF2, 1.59 (47%) in r²SCAN+rVV10, 1.94 (57%) in optB88-vdW and 1.76 (52%) in RPBE. Every one was too far uphill in every method, so the methods' spread doesn't show this error. VASP repeated three of them in all but RPBE, and was a further 0.05 to 0.36 eV uphill (2% to 13% of the error). In rev-vdW-DF2, 93 differences between them of over 0.3 eV (5.1 on average) were 15% off, and 95% had the right sign. So rev-vdW-DF2 missed our pass mark (0.5 eV and 15%). For 3 that burn two precursors' ligands, the mean absolute error was 5.53 eV (8.9% of the mean size) in rev-vdW-DF2, 4.46 (7.1%) in r²SCAN+rVV10, 5.67 (9.1%) in optB88-vdW and 4.88 (7.8%) in RPBE. So rev-vdW-DF2 missed our pass mark (the same).", "Against 15 barriers of small molecules on Ru, Rh, Ir and NiAl, derived from measurements (three are those of functionals that match molecular beams, one of them RPBE), the mean absolute error was 0.41 eV (46% of the mean size) in rev-vdW-DF2, 0.50 (55%) in r²SCAN+rVV10, 0.35 (39%) in optB88-vdW and 0.16 (18%) in RPBE. On average rev-vdW-DF2 put the 7 from the gas 0.56 eV (77%) too low, the 5 splittings on the surface 0.29 eV (31%) too low and the 3 recombinations 0.28 eV (22%) too high. In rev-vdW-DF2, 29 differences between them of over 0.2 eV (0.87 on average) were 58% off, and 86% had the right sign. So rev-vdW-DF2 missed our pass mark (0.2 eV and 25%, with differences under 50% off and 85% right in sign). RPBE met it. Trends between faces are barely tested. No measured case had a halogen, a precursor or a large ligand, or was on Mo or a silicide.", "Against 9 binding energies of H, O and small molecules on Ru, Rh and Ir, derived from measurements, the mean absolute error was 0.33 eV (29% of the mean size) in rev-vdW-DF2, 0.49 (43%) in r²SCAN+rVV10, 0.33 (29%) in optB88-vdW and 0.29 (25%) in RPBE. In rev-vdW-DF2, all of them were too strong. RPBE's error is mostly that of NH₃ and two alkanes, which it binds too weakly or not at all. In rev-vdW-DF2, 7 differences between them of over 0.2 eV (0.61 on average) were 25% off, and 100% had the right sign. So rev-vdW-DF2 missed our pass mark (0.2 eV and 25%, with differences under 50% off and 85% right in sign). Trends between faces are barely tested. No measured case had a halogen, a precursor or a large ligand, or was on Mo or a compound."], "this_network": {"fragments": 101, "steps": {"with a saddle": 198, "with no saddle on their lowest proposed path": 2, "with an estimated top": 1}, "layers": 17}, "how_steps_are_given": "Each functional's list is the reaction energy and the barrier (electronic, in eV), and log10 of the rate constant per second at 200, 300 and 400 °C. All are for the bare face, and count from reactants that lie apart, so crowding changes them. A rate is the constant times each reactant's coverage, and a landing's is for one site at its dose's pressure. The bonds and the prefactor are rev-vdW-DF2's, and the prefactor goes with the electronic barrier at 300 °C. The lists of fastest steps rank only scissions, chosen transfers and desorption, and not additions or most other reverse steps, which may be faster.", "cycle": {"simulation": "rev-vdW-DF2's at 100 °C", "outcome": "self-limited growth, with solid Cu3N (which is unstable to its elements at 300 °C, and so stands for an impure film) favoured", "its last cycle's balance for each Cu atom, to two figures, without traces but with side reactions, which an endless supply of gas can make huge": "0.5 [Cu(Me-amd)]2(g) + 2.6 O2(g) → Cu(s) + 0.25 HMe-amd(g) + 0.09 CH3NC(CH3)NCO(g) + 0.069 CH3NC(CH3)NCH2(g) + 0.07 CH2NH(g) + 1.6 CO2(g) + 0.12 HCHO(g) + 0.37 HCN(g) + 0.12 CO(g) + 0.64 H2(g) + 0.38 N2(g) + 1.7 H2O(g)", "route": "One closed route along that cycle's net flows, for one unit of Cu. Others run beside it, so its net reaction needn't be the balance. On balance this route takes up no NH3.", "net": {"reaction": "1/2 [Cu(Me-amd)]2(g) + 1/4 O2(g) → Cu(s) + 2/3 HMe-amd(g) + 1/3 CH3NC(CH3)NCO(g) + 1/6 H2O(g)", "electronic energy, and free energy at 200, 300 and 400 °C with each gas at 1 bar, in eV": {"rev-vdW-DF2": [-1.24, -1.66, -1.74, -1.83], "r²SCAN+rVV10": [-1.35, -1.77, -1.86, -1.94], "optB88-vdW": [-1.18, -1.6, -1.69, -1.77], "RPBE": [-1.25, -1.67, -1.75, -1.84]}, "agreement": "The functionals agree on the sign at 300 °C, where they differ by up to 0.17 eV, or 10% of its mean size.", "by_other_methods": {"about": "Enthalpy at 298 K, partly from measurement. The gases and the solid's free atoms are in each method, in Gaussians, with rev-vdW-DF2's vibrations. The atoms condense by their elements' measured enthalpies of sublimation (CRC Handbook, 2000), and a compound forms from its elements in rev-vdW-DF2. It has no spin–orbit coupling, whose lowering of a heavy atom would put deposition further downhill. No rate or simulation uses it. Against the tabulated enthalpies of 12 reductions of gaseous halides and oxides by H₂, the mean absolute error was 0.46 eV (20% of the mean size) in ωB97M-V, 0.55 (23%) in ωB97M(2) and 0.35 (15%) in CCSD(T). So ωB97M-V missed our pass mark (0.5 eV and 15%). On the 26 reactions by which the slabs' methods were checked, the mean absolute error was 0.72 eV (21% of the mean size) in ωB97M-V, 0.85 (25%) in ωB97M(2) and 0.32 (9.4%) in CCSD(T). On the 3 that burn ligands, the mean absolute error was 1.68 eV (2.7% of the mean size) in ωB97M-V, 1.68 (2.7%) in ωB97M(2) and 0.32 (2.1%) in CCSD(T) (on the 1 that gave a value). No scored case had Rh or Ir.", "enthalpy_at_25_°C_eV": {"CCSD(T)": -0.83, "ωB97M-V": -1.26, "ωB97M(2)": -0.9}}}, "doses": [{"dose": "[Cu(Me-amd)]2", "sum": "1/2 [Cu(Me-amd)]2(g) → Cu(s) + Me-amd*", "steps": [{"step": "[Cu(Me-amd)]2(g) → 2 Cu(Me-amd)*", "times": "1/2", "rev-vdW-DF2": [-1.47, 0.0, 3.7, 3.6, 3.6], "r²SCAN+rVV10": [-2.26, 0.0, 3.7, 3.6, 3.6], "optB88-vdW": [-1.63, 0.0, 3.7, 3.6, 3.6], "RPBE": [0.97, 0.97, -12.7, -10.7, -9.3]}, {"step": "Cu(Me-amd)* → Cu* + Me-amd*", "rev-vdW-DF2": [0.08, 0.15, 11.3, 11.5, 11.7], "r²SCAN+rVV10": [0.14, 0.2, 10.7, 11.0, 11.3], "optB88-vdW": [0.07, 0.13, 11.4, 11.6, 11.8], "RPBE": [-0.04, 0.13, 11.5, 11.7, 11.9], "bonds_at_the_saddle": "Cu–N 2.87 Å", "log10_prefactor": 12.8}, {"step": "Cu* → Cu(s)", "reaction_energy_eV": {"rev-vdW-DF2": -0.81, "r²SCAN+rVV10": -0.97, "optB88-vdW": -0.76, "RPBE": -0.7}}]}, {"dose": "O2", "sum": "Me-amd* + 1/4 O2(g) → 2/3 HMe-amd(g) + 1/3 CH3NC(CH3)NCO(g) + 1/6 H2O(g)", "steps": [{"step": "O2(g) → O2*", "times": "1/4", "rev-vdW-DF2": [-0.99, 0.0, 5.2, 5.1, 5.1], "r²SCAN+rVV10": [-1.16, 0.0, 5.2, 5.1, 5.1], "optB88-vdW": [-1.06, 0.0, 5.2, 5.1, 5.1], "RPBE": [-0.18, 0.0, 3.2, 3.0, 2.9]}, {"step": "O2* → 2 O*", "times": "1/4", "rev-vdW-DF2": [-2.51, 0.09, 12.3, 12.4, 12.5], "r²SCAN+rVV10": [-2.81, 0.12, 12.0, 12.2, 12.4], "optB88-vdW": [-2.51, 0.08, 12.4, 12.6, 12.6], "RPBE": [-2.35, 0.13, 11.9, 12.1, 12.3], "bonds_at_the_saddle": "O–O 1.74 Å", "log10_prefactor": 13.3}, {"step": "Me-amd* + O* → CH3NC(CH3)NCH2* + OH*", "times": "1/3", "rev-vdW-DF2": [0.05, 0.86, 4.6, 5.9, 6.9], "r²SCAN+rVV10": [-0.04, 0.98, 3.3, 4.9, 6.0], "optB88-vdW": [0.12, 0.91, 4.1, 5.5, 6.5], "RPBE": [0.27, 0.97, 3.5, 5.0, 6.1], "bonds_at_the_saddle": "C–H 1.45 Å, H–O 1.16 Å", "log10_prefactor": 13.5}, {"step": "2 OH* → H2O* + O*", "times": "1/6", "rev-vdW-DF2": [0.55, 0.55, 8.4, 9.3, 9.9], "r²SCAN+rVV10": [0.78, 0.78, 5.9, 7.5, 8.5], "optB88-vdW": [0.56, 0.56, 8.3, 9.3, 9.8], "RPBE": [0.26, 0.34, 10.2, 10.7, 11.0], "bonds_at_the_saddle": "O–H 1.38 Å, H–O 1.11 Å", "log10_prefactor": 14.2}, {"step": "CH3NC(CH3)NCH2* + O* → CH3NC(CH3)NCH2O*", "times": "1/3", "rev-vdW-DF2": [-0.73, 0.26, 9.6, 10.1, 10.5], "r²SCAN+rVV10": [-0.62, 0.42, 7.8, 8.7, 9.3], "optB88-vdW": [-0.75, 0.19, 10.2, 10.6, 10.9], "RPBE": [-0.84, 0.2, 10.1, 10.6, 10.9], "bonds_at_the_saddle": "C–O 2.30 Å", "log10_prefactor": 12.3}, {"step": "CH3NC(CH3)NCH2O* → CH3NC(CH3)NCHO* + H*", "times": "1/3", "rev-vdW-DF2": [-0.34, 0.81, 5.9, 7.2, 8.1], "r²SCAN+rVV10": [-0.35, 0.88, 5.2, 6.6, 7.6], "optB88-vdW": [-0.32, 0.84, 5.6, 7.0, 7.9], "RPBE": [-0.48, 0.8, 6.1, 7.3, 8.2], "bonds_at_the_saddle": "C–H 1.58 Å", "log10_prefactor": 14.4}, {"step": "CH3NC(CH3)NCHO* → CH3NC(CH3)NCO* + H*", "times": "1/3", "rev-vdW-DF2": [0.73, 1.25, 2.1, 4.2, 5.6], "r²SCAN+rVV10": [0.66, 1.25, 2.2, 4.2, 5.7], "optB88-vdW": [0.81, 1.35, 1.1, 3.3, 4.9], "RPBE": [0.8, 1.33, 1.3, 3.5, 5.1], "bonds_at_the_saddle": "C–H 1.70 Å", "log10_prefactor": 15.2}, {"step": "CH3NC(CH3)NCO* → CH3NC(CH3)NCO(g)", "times": "1/3", "rev-vdW-DF2": [1.22, 1.22, 5.9, 8.0, 9.5], "r²SCAN+rVV10": [1.67, 1.67, 1.1, 4.1, 6.2], "optB88-vdW": [1.26, 1.26, 5.4, 7.7, 9.2], "RPBE": [-0.22, 0.0, 13.0, 13.1, 13.1], "log10_prefactor": 18.7}, {"step": "Me-amd* + H* → HMe-amd*", "times": "2/3", "rev-vdW-DF2": [-0.02, 0.79, 5.1, 6.5, 7.5], "r²SCAN+rVV10": [0.19, 0.92, 3.7, 5.3, 6.5], "optB88-vdW": [-0.05, 0.83, 4.6, 6.1, 7.2], "RPBE": [-0.26, 0.82, 4.7, 6.2, 7.3], "bonds_at_the_saddle": "N–H 1.51 Å", "log10_prefactor": 13.4}, {"step": "HMe-amd* → HMe-amd(g)", "times": "2/3", "rev-vdW-DF2": [1.0, 1.0, 7.5, 9.1, 10.3], "r²SCAN+rVV10": [1.24, 1.24, 4.8, 7.0, 8.4], "optB88-vdW": [1.09, 1.09, 6.5, 8.3, 9.6], "RPBE": [-0.1, 0.0, 13.0, 13.1, 13.1], "log10_prefactor": 17.9}, {"step": "H2O* → H2O(g)", "times": "1/6", "rev-vdW-DF2": [0.31, 0.31, 11.7, 12.1, 12.3], "r²SCAN+rVV10": [0.44, 0.44, 10.2, 10.8, 11.3], "optB88-vdW": [0.32, 0.32, 11.5, 11.9, 12.2], "RPBE": [-0.04, 0.0, 13.0, 13.1, 13.1], "log10_prefactor": 14.8}]}]}, "competing_reactions": {"fastest_steps_of_each_reactant_and_ligand": {"Cu(Me-amd)*": [{"step": "Cu(Me-amd)* → Cu* + Me-amd*", "values": "as above"}, {"step": "Cu(Me-amd)* + H* → Cu* + HMe-amd*", "note": "Its top is the highest of several saddles.", "rev-vdW-DF2": [0.05, 0.77, 6.0, 7.3, 8.3], "r²SCAN+rVV10": [0.33, 0.94, 4.1, 5.8, 7.0], "optB88-vdW": [0.02, 0.79, 5.6, 7.1, 8.1], "RPBE": [-0.3, 0.68, 6.8, 8.1, 8.9], "bonds_at_the_saddle": "Cu–N 1.99 Å, N–H 1.57 Å", "log10_prefactor": 14.1}, {"step": "Cu(Me-amd)* + O* → Cu(CH3NC(CH3)NCH2)* + OH*", "rev-vdW-DF2": [0.03, 0.8, 5.9, 7.1, 8.0], "r²SCAN+rVV10": [-0.05, 0.95, 4.2, 5.7, 6.8], "optB88-vdW": [0.13, 0.82, 5.6, 6.9, 7.8], "RPBE": [-0.08, 0.76, 6.3, 7.5, 8.3], "bonds_at_the_saddle": "C–H 1.46 Å, H–O 1.15 Å", "log10_prefactor": 14.1}, {"step": "Cu(Me-amd)* → Cu(Me-amd)(g)", "rev-vdW-DF2": [3.0, 3.0, -11.6, -6.2, -2.5], "r²SCAN+rVV10": [3.62, 3.62, -18.2, -11.6, -7.1], "optB88-vdW": [3.09, 3.09, -12.6, -7.0, -3.2], "RPBE": [1.47, 1.47, 4.7, 7.2, 9.0], "log10_prefactor": 20.2}], "O2*": [{"step": "O2* → 2 O*", "values": "as above"}, {"step": "O2* → O2(g)", "rev-vdW-DF2": [0.99, 0.99, 6.3, 8.0, 9.2], "r²SCAN+rVV10": [1.16, 1.16, 4.5, 6.6, 8.0], "optB88-vdW": [1.06, 1.06, 5.6, 7.4, 8.7], "RPBE": [0.18, 0.18, 13.0, 13.1, 13.1], "log10_prefactor": 16.8}], "NH3*": [{"step": "NH3* → NH3(g)", "rev-vdW-DF2": [0.68, 0.68, 8.7, 9.7, 10.4], "r²SCAN+rVV10": [0.82, 0.82, 7.1, 8.4, 9.3], "optB88-vdW": [0.68, 0.68, 8.6, 9.6, 10.3], "RPBE": [0.22, 0.22, 13.0, 13.1, 13.1], "log10_prefactor": 15.6}, {"step": "NH3* + N* → NH2* + NH*", "rev-vdW-DF2": [-0.7, 0.43, 8.9, 9.4, 9.7], "r²SCAN+rVV10": [-0.82, 0.46, 8.5, 9.1, 9.5], "optB88-vdW": [-0.7, 0.44, 8.8, 9.3, 9.7], "RPBE": [-0.56, 0.49, 8.2, 8.8, 9.3], "bonds_at_the_saddle": "N–H 1.20 Å, N–H 1.45 Å", "log10_prefactor": 13.2}, {"step": "NH3* + O* → NH2* + OH*", "rev-vdW-DF2": [-0.02, 0.52, 8.2, 9.1, 9.7], "r²SCAN+rVV10": [-0.14, 0.48, 8.6, 9.3, 9.9], "optB88-vdW": [-0.01, 0.5, 8.4, 9.2, 9.8], "RPBE": [0.13, 0.55, 7.8, 8.7, 9.4], "bonds_at_the_saddle": "N–H 2.49 Å, H–O 0.98 Å", "log10_prefactor": 13.6}, {"step": "NH3* → NH2* + H*", "rev-vdW-DF2": [0.54, 1.65, -2.7, -0.1, 1.8], "r²SCAN+rVV10": [0.36, 1.64, -2.7, 0.0, 1.9], "optB88-vdW": [0.57, 1.69, -3.2, -0.4, 1.5], "RPBE": [0.71, 1.77, -4.1, -1.2, 0.9], "bonds_at_the_saddle": "N–H 1.67 Å", "log10_prefactor": 14.4}], "Me-amd*": [{"step": "Me-amd* + O* → CH3NC(CH3)NCH2* + OH*", "values": "as above"}, {"step": "Me-amd* + NH3* → HMe-amd* + NH2*", "rev-vdW-DF2": [0.52, 0.74, 3.7, 5.0, 5.9], "r²SCAN+rVV10": [0.55, 0.76, 3.5, 4.8, 5.7], "optB88-vdW": [0.52, 0.73, 3.8, 5.1, 6.0], "RPBE": [0.45, 0.93, 1.8, 3.4, 4.5], "bonds_at_the_saddle": "N–H 1.72 Å, N–H 1.08 Å", "log10_prefactor": 11.5}, {"step": "Me-amd* → CH3NC(CH3)NCH2* + H*", "rev-vdW-DF2": [0.62, 1.21, 1.4, 3.4, 4.8], "r²SCAN+rVV10": [0.46, 1.18, 1.7, 3.6, 5.0], "optB88-vdW": [0.7, 1.29, 0.6, 2.7, 4.2], "RPBE": [0.85, 1.39, -0.5, 1.8, 3.4], "bonds_at_the_saddle": "C–H 1.85 Å", "log10_prefactor": 14.0}]}, "the_precursor_alone": {"about": "One dose and purge of the precursor on the clean face at 400 °C, in rev-vdW-DF2's simulation.", "gases_given_off_less_taken_up_per_nm2": {"CH3NC(CH3)NCH2(g)": 120000, "[Cu(Me-amd)]2(g)": -120000, "HMe-amd(g)": 120000, "H2(g)": 2400, "CH3CHNCH3(g)": 78, "HCN(g)": 76, "CH3NCCH2(g)": 0.046}, "left_on_each_nm2": {"CN*": 2.0}, "one_of_its_routes": "[Cu(Me-amd)]2(g) → 2 Cu(s) + HMe-amd(g) + CH3NC(CH3)NCH2(g)", "steps": [{"step": "[Cu(Me-amd)]2(g) → 2 Cu(Me-amd)*", "values": "as above"}, {"step": "Cu(Me-amd)* → Cu* + Me-amd*", "times": "2", "values": "as above"}, {"step": "Me-amd* → CH3NC(CH3)NCH2* + H*", "values": "as above"}, {"step": "Me-amd* + H* → HMe-amd*", "values": "as above"}, {"step": "HMe-amd* → HMe-amd(g)", "values": "as above"}, {"step": "CH3NC(CH3)NCH2* → CH3NC(CH3)NCH2(g)", "rev-vdW-DF2": [1.54, 1.54, 2.7, 5.4, 7.3], "r²SCAN+rVV10": [2.03, 2.03, -2.5, 1.1, 3.6], "optB88-vdW": [1.55, 1.55, 2.6, 5.3, 7.2], "RPBE": [0.09, 0.09, 13.0, 13.1, 13.1], "log10_prefactor": 19.0}, {"step": "Cu* → Cu(s)", "times": "2", "values": "as above"}]}, "by_thermodynamics": {"about": "Each reactant's most favourable overall reaction by itself or with the film, whatever its rate, among the calculated solids and this network's gases, by rev-vdW-DF2's free energy at 300 °C.", "[Cu(Me-amd)]2": {"reaction": "[Cu(Me-amd)]2(g) → 2 Cu(s) + 7/2 C(s) + 2 N2(g) + 9/2 CH4(g)", "electronic energy, and free energy at 200, 300 and 400 °C with each gas at 1 bar, in eV": {"rev-vdW-DF2": [-3.66, -7.67, -8.4, -9.12], "r²SCAN+rVV10": [-4.01, -8.01, -8.75, -9.47], "optB88-vdW": [-3.77, -7.77, -8.5, -9.22], "RPBE": [-4.33, -8.33, -9.06, -9.79]}, "agreement": "The functionals agree on the sign at 300 °C, where they differ by up to 0.66 eV, or 8% of its mean size."}, "O2": {"reaction": "4 Cu(s) + O2(g) → 2 Cu2O(s)", "electronic energy, and free energy at 200, 300 and 400 °C with each gas at 1 bar, in eV": {"rev-vdW-DF2": [-2.82, -2.08, -1.93, -1.79], "r²SCAN+rVV10": [-2.95, -2.21, -2.06, -1.92], "optB88-vdW": [-3.21, -2.47, -2.33, -2.18], "RPBE": [-1.99, -1.24, -1.1, -0.95]}, "agreement": "The functionals agree on the sign at 300 °C, where they differ by up to 1.23 eV, or 66% of its mean size."}, "NH3": {"reaction": "NH3(g) → 3/2 H2(g) + 1/2 N2(g)", "electronic energy, and free energy at 200, 300 and 400 °C with each gas at 1 bar, in eV": {"rev-vdW-DF2": [0.84, -0.01, -0.12, -0.24], "r²SCAN+rVV10": [0.99, 0.14, 0.03, -0.09], "optB88-vdW": [0.77, -0.08, -0.19, -0.31], "RPBE": [0.8, -0.05, -0.16, -0.28]}, "agreement": "The functionals disagree on the sign at 300 °C, where they differ by up to 0.22 eV, or 176% of its mean size."}}, "decomposition_in_the_gas": {"method": "Single points in Gaussian bases in our DFT code, on PBE0-D3(BJ) structures, for the single steps that a search with the learned potential OrbMol-v2 found likeliest. Saddles have transition-state theory's rates, and bonds that break without one a ceiling, from rejoining at every collision. The rates are for 10 Pa of the vapour in 100 Pa of N2, and are forward ones alone, so less is lost where the products rejoin. Surfaces, chains and routes of several steps aren't counted, and can be far faster. Against 5 measured rates of silanes' and aluminium alkyls' eliminations at high pressure, the rates were off by a mean factor of 18.1 in ωB97M-V, 19.8 in PBE0-D3(BJ) and 86.0 in r²SCAN-D4. As free-energy barriers, in ωB97M-V, 8 differences between them of over 0.2 eV (0.68 on average) were 29% off, and 100% had the right sign. So ωB97M-V missed our pass mark (tenfold, with differences under 50% off and 85% right in sign). No transition metal's rate was checked, nor the slowing at low pressure. These rates aren't in the simulation.", "[Cu(Me-amd)]2": {"fastest_at_400_°C": "Cu(Me-amd) → CuH + CH3NC(CH3)NCH2", "doubts": ["These are the rates of the route through single Cu(Me-amd) alone, and neither the vapour's rate nor a ceiling on it: at 300 °C it's mostly oligomers, which may decompose far faster by themselves."], "log10 of the calculated channels' forward rate per second at 200, 300 and 400 °C": {"ωB97M-V": [-14.0, -7.5, -3.3], "PBE0-D3(BJ)": [-16.1, -9.0, -4.3], "r²SCAN-D4": [-18.1, -10.8, -6.0], "ωB97M(2)": [-18.1, -10.6, -5.7], "CCSD(T)": [-17.8, -10.3, -5.5]}, "notes_on_the_results": {"doubts": ["The splitting of Cu2(Me-amd)2 isn't counted as decomposition. In ωB97M-V, under 0.1% of the formula units in 10 Pa are single Cu(Me-amd) at 100 °C, and under 0.1% at 400 °C. The total lacks their reactions with each other, and the oligomers' own channels."]}}, "O2": {"fastest_at_400_°C": "O2 → 2 O", "log10 of a ceiling on the calculated channels' forward rate per second at 200, 300 and 400 °C": {"ωB97M-V": [-48.3, -38.7, -32.0], "PBE0-D3(BJ)": [-49.1, -39.4, -32.5], "r²SCAN-D4": [-51.4, -41.2, -34.1], "ωB97M(2)": [-47.9, -38.4, -31.7], "CCSD(T)": [-45.8, -36.6, -30.2]}}, "NH3": {"fastest_at_400_°C": "NH3 → NH2 + H", "log10 of a ceiling on the calculated channels' forward rate per second at 200, 300 and 400 °C": {"ωB97M-V": [-38.2, -29.6, -23.6], "PBE0-D3(BJ)": [-36.8, -28.6, -22.7], "r²SCAN-D4": [-36.3, -28.1, -22.3], "ωB97M(2)": [-38.4, -29.8, -23.8], "CCSD(T)": [-37.9, -29.4, -23.5]}}}}, "simulated_growth": {"about": "Simulated every 25 °C. Growth is the metal's atoms a nm² in the last cycle, and counts from 0.15. It's unlimited, as in chemical vapour deposition, if it's over 30 or if a dose of the precursor by itself still deposits over a quarter as much after 200 to 1,900 s of it, on the shared steps, which lack any traps or routes that this cycle's add. That deposit may then still be changing, by tenfold or more. What one reactant deposits otherwise is named at about that share, and etching is a net loss of the metal. Such rates assume an endless supply of gas. Self-limited growth needn't be saturated, since the cycle may clear the residues that stop a reactant by itself. A window is where growth is self-limited, the metal's share of the deposit is within 9 at.% of the film's, the precursor doesn't go on depositing with its residues, and no foreign solid is named. One is named only if it's favoured at the end of every dose (in unlimited growth, of the precursor's), among the elements and the incomplete set of compounds, nearly all binary, that were calculated. The face also has to hold over one atom a nm² of each of its foreign elements, even if only in whole ligands, so a solid may be favoured within a window too. Of several, the one that gains most for each of its atoms is named, though another may be more stable. All four functionals put every checked deposition from a halide, a carbonyl or RuO4 too far uphill, by about half of its enthalpy's mean size, so a lack of growth, or etching, may be false even where they agree.", "doubt": "As the precursor lands, a ligand already lets go of much of its hold on the metal, so its binding includes that, and its first barriers aren't those of the whole molecule. Whether a search finds such a form is partly chance, and can make similar precursors' binding differ by over 2 eV. The precursor's carbon has no sink in the model's main runs, so any that stays shuts the face, and limits the growth by assumption. A lack of deposition by the precursor alone, or a window's upper end, is therefore no sign that it's stable. In the other limit, if its carbon can also become graphite with no barrier, which may be too easy, the precursor alone first goes on depositing at 125 °C in rev-vdW-DF2. Only bare C atoms and chains become graphite, so any other fragments can jam the face, and delay that by over 100 K. Near or below the simulated amounts of NH* and N*, DFT's layers rebuild the face or react, so their saturation is unsure, and a real face may go on reacting.", "rev-vdW-DF2": {"°C": [100, 150, 200, 250, 300, 350, 400], "Cu in a cycle": [1.6, 6.2, 120, 2300, 23000, 120000, 240000], "Cu from the precursor alone, with no sink for its carbon": [0.11, 6.2, 170, 2400, 23000, 120000, 240000], "Cu from the precursor alone, if its residues can form solids, and its carbon graphite, with no barrier": [0.11, 6.2, 170, 2400, 23000, 120000, 240000], "still_changing_in_the_last_cycle": "125 and 175 to 200 °C", "C left in broken ligands by its first dose": [0.28, 2.1, 1.2, 0.32, 0.34, 1.1, 2.0], "at_50_°C_where_the_cycles_give_no_growth": {"left_on_each_nm2": {"NH*": 5.6, "O*": 1.8, "CuO(Me-amd)*": 1.7, "NCO*": 1.1}, "most_limiting_step": "None was confirmed. Making Cu(Me-amd)* → Cu* + Me-amd* ten times faster both ways raises the growth a few cycles later from 0.00028 to 0.0023, the most of 42 tried that pile up no residue, but that gain fades. Over the last 20 of 200 more cycles the mean growth is 1.9e-05 with that haste, and 3.5e-07 without. No other step was followed so long."}}, "r²SCAN+rVV10": {"outcomes": {"50 to 75 °C": "no growth of Cu, with solid CuO favoured", "100 °C": "no growth of Cu, with solid Cu3N (which is unstable to its elements at 300 °C, and so stands for an impure film) favoured", "125 °C": "unlimited growth, with solid Cu3N (which is unstable to its elements at 300 °C, and so stands for an impure film) favoured", "150 to 350 °C": "unlimited growth", "375 to 650 °C": "unlimited growth, with solid C favoured"}, "°C": [100, 150, 200, 250, 300, 350, 400], "Cu in a cycle": [0, 2.0, 66, 1700, 33000, 170000, 240000], "Cu from the precursor alone, with no sink for its carbon": [1.7, 37, 81, 1800, 33000, 170000, 240000], "Cu from the precursor alone, if its residues can form solids, and its carbon graphite, with no barrier": [1.7, 37, 81, 1800, 33000, 170000, 240000], "still_changing_in_the_last_cycle": "175 °C", "C left in broken ligands by its first dose": [0.32, 1.7, 4.7, 1.5, 1.5, 2.0, 4.1], "at_100_°C_where_the_cycles_give_no_growth": {"left_on_each_nm2": {"NCO*": 9.8, "NH*": 6.3, "N*": 0.11, "CH3NC(CH3)NC*": 0.086}, "most_limiting_step": "NC(O)O* → CO2* + N*, in the dose and purge of O2. Its barrier on the bare face is 0.56 eV. Made ten times faster both ways, it raises the growth a few cycles later from 0.0027 to 0.0066, the most of 25 tried that pile up no residue. Over the last 20 of 200 more cycles the mean growth is 0.0076 with that haste, and 0.0032 without."}}, "optB88-vdW": {"outcomes": {"50 to 75 °C": "no growth of Cu, with solid CuO favoured", "150 to 175 °C": "unlimited growth, with solid Cu3N (which is unstable to its elements at 300 °C, and so stands for an impure film) favoured", "200 to 400 °C": "unlimited growth", "425 to 500 °C": "unlimited growth, with solid C favoured", "525 to 650 °C": "unlimited growth"}, "°C": [100, 150, 200, 250, 300, 350, 400], "Cu in a cycle": [0.6, 3.2, 28, 480, 5600, 36000, 160000], "Cu from the precursor alone, with no sink for its carbon": [0.13, 1.8, 30, 490, 5600, 36000, 160000], "Cu from the precursor alone, if its residues can form solids, and its carbon graphite, with no barrier": [0.13, 1.8, 30, 490, 5600, 36000, 160000], "still_changing_in_the_last_cycle": "175 to 225 °C", "C left in broken ligands by its first dose": [0, 0.39, 0.29, 0.1, 0.036, 0.19, 0.43], "at_75_°C_where_the_cycles_give_no_growth": {"left_on_each_nm2": {"O*": 6.9, "CuO(Me-amd)*": 1.8, "NH*": 1.7, "CH3NC(CH3)NCHO*": 0.4}, "most_limiting_step": "None was confirmed. Making Cu(Me-amd)* → Cu* + Me-amd* ten times faster both ways raises the growth a few cycles later from 0.00014 to 0.0012, the most of 46 tried that pile up no residue, but that gain fades. Over the last 20 of 200 more cycles the mean growth is 2.6e-05 with that haste, and 2.3e-06 without. No other step was followed so long."}}, "RPBE": {"outcomes": {"50 to 175 °C": "no growth of Cu, with solid Cu2O favoured", "200 to 400 °C": "no growth of Cu", "425 to 650 °C": "unlimited growth"}, "°C": [100, 150, 200, 250, 300, 350, 400], "Cu in a cycle": [0, 0, 0, 0, 0, 0.012, 0.12], "Cu from the precursor alone, with no sink for its carbon": [0, 0, 0, 0, 0, 0.012, 0.12], "Cu from the precursor alone, if its residues can form solids, and its carbon graphite, with no barrier": [0, 0, 0, 0, 0, 0.012, 0.12], "C left in broken ligands by its first dose": [0, 0, 0, 0, 0, 0, 0], "at_400_°C_where_the_cycles_give_no_growth": {"left_on_each_nm2": {}, "most_limiting_step": "Cu(Me-amd)(g) → Cu(Me-amd)*, in the dose and purge of [Cu(Me-amd)]2. Its barrier on the bare face is 0.00 eV. Made ten times faster both ways, it raises the growth a few cycles later from 0.12 to 0.34, the most of 23 tried that pile up no residue. Over the last 20 of 200 more cycles the mean growth is 0.34 with that haste, and 0.12 without."}}, "rev-vdW-DF2, if every adsorbate crowds every other": {"50 °C": "no growth of Cu, with solid CuO favoured", "75 to 100 °C": "no growth of Cu, with solid Cu3N (which is unstable to its elements at 300 °C, and so stands for an impure film) favoured", "125 to 150 °C": "no growth of Cu", "175 °C": "unlimited growth, with solid Cu3N (which is unstable to its elements at 300 °C, and so stands for an impure film) favoured", "200 to 375 °C": "unlimited growth", "400 to 525 °C": "unlimited growth, with solid C favoured", "550 to 650 °C": "unlimited growth"}}, "one_simulated_cycle": {"about": "Cycle 100 of rev-vdW-DF2's simulation at 100 °C, on each nm². Only the largest amounts are given.", "doses": [{"dose": "[Cu(Me-amd)]2", "gases_given_off_less_taken_up": {"[Cu(Me-amd)]2(g)": -0.82, "HMe-amd(g)": 0.23, "CH3NC(CH3)NCH2(g)": 0.11, "CH3NC(CH3)NCO(g)": 0.022, "CO(g)": 0.011}, "left_after_its_purge": {"N*": 6.5, "NCO*": 3.5, "Me-amd*": 1.3, "CH3C(O)N*": 0.63, "CH3NC(CH3)N*": 0.19, "NH*": 0.14}}, {"dose": "O2", "gases_given_off_less_taken_up": {"O2(g)": -4.3, "CO2(g)": 2.6, "H2O(g)": 2.5, "H2(g)": 0.94, "N2(g)": 0.62, "HCN(g)": 0.5, "HCHO(g)": 0.2}, "left_after_its_purge": {"N*": 6.5, "NCO*": 3.5, "CH3C(O)N*": 0.62, "CH3NC(CH3)NCHO*": 0.26, "O*": 0.25, "H*": 0.077}}, {"dose": "NH3", "gases_given_off_less_taken_up": {"H2O(g)": 0.21, "CO(g)": 0.18, "H2(g)": 0.1, "NH3(g)": -0.1, "HCN(g)": 0.1, "CO2(g)": 0.016, "CH3CN(g)": 0.013}, "left_after_its_purge": {"N*": 6.5, "NCO*": 3.5, "CH3C(O)N*": 0.63, "CH3NC(CH3)N*": 0.18, "NH*": 0.14, "CH3NC(CH3)NCHO*": 0.055}}]}, "simulated_window_up_to_400_°C": {"rev-vdW-DF2": "none", "r²SCAN+rVV10": "none", "optB88-vdW": "none", "RPBE": "none", "agreement": "No functional has one.", "rev-vdW-DF2, if every adsorbate crowds every other": "none", "self-limited growth, without the window's other conditions": {"rev-vdW-DF2": "75 to 100 °C", "r²SCAN+rVV10": "none", "optB88-vdW": "100 to 125 °C", "RPBE": "none"}}}